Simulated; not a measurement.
{"formula": "YNiPdGe2", "space_group": "I-4m2", "property": "optical response and colour of a metal", "method": {"name": "r²SCAN", "program": "dft", "known_error": "In our tests on 21 metals, its reflectance near 633 nm missed the measured one by 4 percentage points in the median, but by 19 to 28 in copper, TiN and AuAl₂, and in an earlier test by 38 in VN."}, "notes": ["The spectrum is that of independent particles, without local fields or spin–orbit coupling. The free electrons' damping isn't calculated, but taken as 0.1 eV. The transitions between bands are smeared by 0.1 eV, and their lifetimes, which would smooth peaks and dips, are left out.", "A reflectance is a flat surface's at normal incidence, and the colour is that of its mirror reflection in daylight. They and ε are means over polarisations. The film is free-standing and has that mean ε, and the sunlight is AM1.5G. The sphere is far smaller than the wavelength, and a value for a range is a mean over photon energy. The dip is the lowest clear local minimum from 390 to 750 nm, and its place is only rough.", "The lowest plasmon is taken as the first energy at which ε₁ rises through zero with an ε₂ under 2, or under 5 if that zero is sharp. The strongest peak of energy loss can lie far higher. Over 8 eV ε₁ often grazes zero, so the plasmon can be many eV wide, and another zero could have counted. Its energy hasn't been tested against measurement."], "values": {"unscreened_plasma_energy_of_free_electrons_eV": 5.08, "least_unscreened_plasma_energy_over_polarisations_eV": 4.4, "polarisation_of_plasmon_and_onset": "along c", "lowest_plasmon_eV": 15.03, "interband_onset_eV": null, "reflectance_percent": {"450 nm": 45, "550 nm": 40, "633 nm": 44, "650 nm": 46}, "permittivity_at_633_nm": {"ε1": 0.0, "ε2": 9.7}, "dip_in_reflectance": {"wavelength_nm": 570, "reflectance_percent": 39}, "interband_ε2": {"0.5 eV": 48, "0.75 eV": 35, "1 eV": 22, "1.25 eV": 15, "1.5 eV": 11, "2 eV": 9.4, "3 eV": 9.7, "5 eV": 9.0}, "colour_CIELAB": {"L*": 70, "a*": 1, "b*": -4, "C*": 4}, "sunlight_absorbed_by_an_opaque_piece_percent": 43, "daylight_through_a_10_nm_film_percent": 38, "width_of_hyperbolic_range_eV": 0.0, "absorption_of_a_small_sphere_in_water_um2_per_um3": {"400 to 700 nm": 21, "700 to 1350 nm": 7.6}, "mean_interband_ε2_from_800_to_2500_nm": 25}, "structure": {"cell": {"a": 4.145, "c": 9.968}, "sites": [["Y", "2a", 0, 0, 0], ["Ni", "2c", 0, 0.5, 0.25], ["Pd", "2d", 0, 0.5, 0.75], ["Ge", "4e", 0, 0, 0.3765]], "relaxed_in": "r²SCAN", "starting_structure": "a calculated one from the Alexandria database"}, "ground_state": {"method": "r²SCAN", "program": "dft", "energy_above_hull_meV_per_atom": 35, "magnetic_order": "none"}, "notes_on_the_results": {"notes": ["The free electrons' plasma energy is 5.08 eV (4.4 across c and 6.2 along c). The plasmon is given for light polarised along c, where the crystal conducts best. That polarisation's ε₁ first rises through zero at 2.12 eV, but with an ε₂ of 8.1 that is too damped to count as a plasmon. The lowest zero that is sharp, or has little loss, is the plasmon at 15.03 eV.", "Up to 8 eV, the mean ε₂ of the transitions between bands has a local peak of 13 at 2.5 eV. For light polarised along c, the ε₂ of the transitions between bands is already over 1 at 0.3 eV, the lowest energy that is looked at, so no onset is given. A clear window, in which it stays under 1 just above the plasmon, is looked for only where the plasmon lies under 5 eV.", "At 633 nm, by axis, ε is 1.6 + 11i across c and −3.1 + 7.1i along c. Depending on the polarisation, it reflects 41% across c and 49% along c, a contrast of 7 points by the unrounded values.", "Between 0.5 and 5 eV, a small sphere of it in water absorbs with its most prominent peak at 1.96 eV, where its cross-section for each volume is 20 μm² per μm³ and ε is −3.1 + 7.1i for the polarisation that absorbs most. By 5 eV that cross-section has risen further, to 46. The sphere's plasmon needs ε₁ near −3.5 and a small ε₂.", "From 2.46 eV to 3.26 eV, ε₁ is negative for one polarisation and positive for another, and that is the widest of several such stretches. But to count as hyperbolic it has to be larger in size than ε₂ in both, and no such range is 0.05 eV wide. Within that stretch it comes nearest at 2.71 eV, where ε is 2.1 + 12i across c and −1.9 + 11i along c."]}, "run_times": {"this_property": ["r²SCAN single point with independent-particle optics (5 atoms, 864 k-points, 80 bands, k·p interpolation between the k-points): 73 s on 4 vCPUs (AMD EPYC)."]}}